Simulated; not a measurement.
{"formula": "La3Rh2Ge4", "space_group": "C2/m", "property": "Bader charges", "method": {"name": "r²SCAN, with Bader's analysis of the density", "program": "our DFT code", "known_error": "In our tests on over 100 crystals, our DFT code's and VASP's mean charges of an element differed by 0.01 e in the median, and by about 0.3 e at most, in perchlorates, where our DFT code's match a calculation with all the electrons."}, "notes": ["Sites are numbered by element in the order of the structure's list, and are given only where an element's atoms differ by 0.05 e or more.", "A Bader charge is not an oxidation state: in a salt it's usually smaller, and in an alloy it also counts how the atoms share the space.", "Our own script averages the atoms' charges, and gives any maximum of the density on a bond between two like atoms of a non-metal or metalloid to those atoms.", "Electrons between the atoms, as in an electride, count as an atom's unless the density has a maximum there."], "values": {"mean_charges_e": {"La": 1.44, "Rh": -0.82, "Ge": -0.67}, "charges_of_unlike_sites_e": {"Ge1": -0.49, "Ge2": -0.85}, "mean_basin_volumes_Å3": {"La": 22.6, "Rh": 20.8, "Ge": 22.9}}, "structure": {"cell": {"a": 11.634, "b": 4.315, "c": 8.501, "beta": 109.71}, "sites": [["La", "2a", 0, 0, 0], ["La", "4i", 0.3869, 0, 0.313], ["Rh", "4i", 0.3012, 0, 0.6352], ["Ge", "4i", 0.108, 0, 0.3927], ["Ge", "4i", 0.2861, 0, 0.9245]], "relaxed_in": "r²SCAN", "starting_structure": "a calculated one, made by putting other elements into a structure from the Materials Project or the Crystallography Open Database and relaxing it with the learned potential PET-OMat"}, "ground_state": {"method": "r²SCAN", "program": "our DFT code", "energy_above_hull_meV_per_atom": 31, "magnetic_order": "none"}, "run_times": {"this_property": ["Our DFT code, r²SCAN single point with Bader charges (9 atoms, 480 k-points): 19 s on 16 vCPUs (AMD EPYC)."]}}